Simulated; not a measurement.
{"formula": "Cr3O5", "space_group": "C2/c", "property": "magnetic ground state among collinear orders", "method": {"name": "r²SCAN+U (U = 1 eV on Cr)", "program": "dft", "known_error": "On oxides and halides with a U in our tests, it told rightly whether a magnet has a net moment or is an antiferromagnet in 158 of 184, missed measured ordered moments by 0.3 μB on average, and gave an order to 10 of 11 that really have none. Its competing phases and elements may have used any of our builds. Put on one zero, their energies agreed within 0.13 meV per atom in nine of ten, but about one magnetic run in fifty ended in another state."}, "notes": ["The moments are spins alone, and a site's is that within a sphere whose radius is about 0.4 of its atom's shortest bond.", "A label such as Cr1 counts that element's sites, in the structure's order.", "The polarisation is averaged over about 0.1 eV."], "caution": "Some of these results are doubtful; see the notes after them.", "structure": {"cell": {"a": 9.708, "b": 5.009, "c": 6.999, "beta": 111.78}, "sites": [["Cr", "4a", 0, 0, 0], ["Cr", "8f", 0.1263, 0.4934, 0.2145], ["O", "4e", 0, 0.8005, 0.25], ["O", "8f", 0.0821, 0.3408, 0.4459], ["O", "8f", 0.1877, 0.1532, 0.1543]], "relaxed_in": "r²SCAN+U (U = 1 eV on Cr)", "starting_structure": "a calculated one from the Open Quantum Materials Database"}, "values": {"magnetic_order": "ferromagnetic", "kind_of_order_is_decided_in_this_method": true, "net_moment_μB_per_formula_unit": 8.0, "magnetisation_T": 1.18, "site_moments_μB": {"Cr1": 2.24, "Cr2": 2.23, "O3": -0.13}, "spin_polarisation_at_fermi_level_percent": 100, "whole_band_gap_of_the_insulating_spin_eV": 4.17, "list_of_orders": [{"order": "parallel spins", "energy_meV_per_magnetic_atom": 0}, {"order": "spins opposed in all of the Cr2–Cr2 pairs at 2.68 Å, none of the Cr1–Cr2 pairs at 2.92 Å, none of the Cr2–Cr2 pairs at 3.09 Å, none of the Cr1–Cr2 pairs at 3.43 Å, all at 3.66 Å and all at 3.71 Å", "energy_meV_per_magnetic_atom": 14.5}, {"order": "spins opposed in none of the Cr2–Cr2 pairs at 2.68 Å, half of the Cr1–Cr2 pairs at 2.92 Å, none of the Cr2–Cr2 pairs at 3.09 Å, none of the Cr1–Cr2 pairs at 3.43 Å, half at 3.66 Å and half at 3.71 Å", "energy_meV_per_magnetic_atom": 31}]}, "ground_state": {"method": "r²SCAN+U", "program": "dft", "energy_above_hull_meV_per_atom": 11}, "notes_on_the_results": {"notes": ["By their coarse meshes of k-points, the list's energies can be several meV off.", "This is the lowest state found from 15 collinear starts. The list's distances and energies, per Cr, are from rougher runs with fewer k-points, on the structure relaxed from parallel spins. The list leaves out further states, from +37 up.", "The electrons with a U may settle in several states, and this is the lowest that a search found in this cell.", "It is a half-metal, with its gap in the minority spin.", "The crystal comes out as a metal with its U, which suits insulators: a U favours moments, and an order of charges or orbitals that would open a gap can be missed."]}}